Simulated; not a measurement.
{"formula": "Sb2Te3", "space_group": "R-3m", "property": "the phonon spectrum, its stability, and the vibrational entropy and zero-point energy", "method": {"name": "harmonic phonons, starting from the crystal as relaxed in r²SCAN+rVV10", "program": "dft", "settings": {"functional": "r2SCAN"}, "run_in": "r²SCAN+rVV10", "by_quantity": ["standard entropy: r²SCAN+rVV10, harmonic, at 298 K", "heat capacity: r²SCAN+rVV10, harmonic, at constant volume, at 298 K", "highest phonon at Γ without LO–TO splitting: r²SCAN+rVV10, harmonic"], "in_general": "Force constants come from frozen waves, after relaxing the crystal again if the functional is another, and the LO–TO splitting from Born charges. Anharmonicity is left out, so a structure that heat keeps stable can have imaginary modes. Soft modes depend strongly on the cell, and therefore on the functional. Nine in ten simple crystals' entropies lie within 6% of measured ones (76 tests; CRC Handbook; Robie and Hemingway, 1995). The DFT code gives the forces and Born charges. Our own scripts find the force constants and frequencies at the calculated wavevectors. phonopy interpolates between them, and the scripts sum over its modes."}, "notes": ["Dispersion: every mode's frequency in cm⁻¹ along three lines from Γ, in the reciprocal axes of the conventional cell, up to the wave that doubles the primitive cell. A point with * is interpolated. On a superlattice under 10 Å across, a low mode with * can be off by half or more, as one was in HfVGe."], "caution": "Some of these results are doubtful; see the notes after them.", "values": {"has_no_imaginary_phonon_by_r²SCAN+rVV10": true, "lowest_optical_phonon_at_Γ_(negative_if_imaginary)_by_r²SCAN+rVV10_in_cm⁻¹": 48, "highest_phonon_at_Γ_without_the_LO_shift_by_r²SCAN+rVV10_in_cm⁻¹": 173, "lowest_phonon_among_the_waves_that_double_the_cell_(negative_if_imaginary)_by_r²SCAN+rVV10_in_cm⁻¹": 16, "most_imaginary_phonon_(negative_or_0_if_there_is_none)_by_r²SCAN+rVV10_in_cm⁻¹": 0, "top_of_the_phonon_spectrum_by_r²SCAN+rVV10_in_cm⁻¹": 174, "mean_phonon_frequency_by_r²SCAN+rVV10_in_cm⁻¹": 89, "ratio_of_the_lowest_phonon_gap's_upper_edge_to_its_lower_(1_if_there_is_no_gap)_by_r²SCAN+rVV10": 1, "zero-point_energy_by_r²SCAN+rVV10_in_meV_per_atom": 16.5, "vibrational_entropy_at_298_K_by_r²SCAN+rVV10_in_J/(K·mol_of_atoms)": 48.2, "harmonic_heat_capacity_at_298_K_by_r²SCAN+rVV10_in_J/(K·mol_of_atoms)": 24.5}, "structure": {"cell": {"a": 4.284, "c": 31}, "sites": [["Sb", "6c", 0, 0, 0.3971], ["Te", "3a", 0, 0, 0], ["Te", "6c", 0, 0, 0.2148]], "relaxed_in": "r²SCAN+rVV10", "starting_structure": "a measured one from the Crystallography Open Database"}, "notes_on_the_results": {"notes": ["Harmonic phonons with r²SCAN+rVV10, by frozen waves at 4 distinct wavevectors, interpolated by phonopy from a superlattice that is at least 8 Å across. The softest waves were calculated again with more k-points. With so small a gap the electrons are smeared by 0.15 eV, as a metal's are, which can put some of them across it. The band gap in r²SCAN+rVV10 is too small for Born charges, so the LO–TO splitting is left out near Γ, and the top of each band of modes may be too low.", "Stability: no mode is imaginary at the wavevectors that were calculated, and the interpolation finds none between them, though it can miss a weak instability to a uniform strain.", "At Γ the optical modes are at 48 (×2), 64 (×2), 69, 103 (×2), 112, 115 (×2), 156 and 173 cm⁻¹. The whole spectrum's top is 174 cm⁻¹.", "On the zone's boundary, where a wave doubles the cell, the lowest mode at each point is 16 cm⁻¹ at q = (0, 0, 3/2), 33 cm⁻¹ at q = (1/2, 0, 1/2) and 35 cm⁻¹ at q = (0, 1/2, 1). The softest has 51% of its kinetic energy on Sb and 49% on Te, and moves the atoms mostly perpendicular to c. Sb moves furthest. Here q is in the reciprocal axes of the conventional cell.", "The spectrum has no gap wider than 6 cm⁻¹.", "The mean frequency is 89 cm⁻¹. By element it is 88 for Sb and 89 for Te. At 298 K the root-mean-square displacement along one axis, averaged over all directions, is 0.125 Å for Sb and 0.108 Å for Te. The displacements are rough, since they rest on long waves that slide layers, chains or molecules past one another.", "The zero-point energy is 16.5 meV per atom, and the vibrational free energy, with it, is −71 meV per atom at 298 K, −252 at 600 K and −552 at 1000 K. At 298 K the entropy is 48.2 and the heat capacity at constant volume 24.5 J/(K·mol of atoms), which is 98% of 3R. These leave out anharmonicity and thermal expansion.", "Along (ζ, 0, 0), ζ = 0: 0 (×3), 48 (×2), 64 (×2), 69, 103 (×2), 112, 115 (×2), 156, 173; ζ = 3/8*: 34, 49, 51, 59, 70, 82, 83, 93, 97, 98, 100, 105, 116, 133, 151; ζ = 3/4*: 37, 46, 49, 52, 67, 74, 92, 95, 96, 99, 101, 109, 122, 147, 150; ζ = 9/8*: 27, 29, 40, 48, 51, 63, 84, 90, 100, 103, 108, 110, 119, 159, 167; ζ = 3/2: 35, 50, 60, 61, 67, 81, 82, 82, 96, 103, 104, 108, 111, 135, 157.", "Along (ζ, ζ, 0), ζ = 0: as above; ζ = 1/6*: 36, 43, 54, 60, 67, 77, 90, 90, 94, 98, 99, 113, 119, 139, 141; ζ = 1/4*: 43, 46, 65, 69, 72, 84, 89, 94, 94, 97, 100, 109, 114, 133, 134; ζ = 1/3*: 48, 49, 65, 66, 82, 89, 90, 94, 95, 98, 101, 111, 112, 128, 128; ζ = 1/2: 35, 50, 60, 61, 67, 81, 82, 82, 96, 103, 104, 108, 111, 135, 157.", "Along (0, 0, ζ), ζ = 0: as above; ζ = 3/8*: 7 (×2), 9, 47 (×2), 67 (×2), 68, 103 (×2), 113, 114 (×2), 157, 173; ζ = 3/4*: 12 (×2), 18, 46 (×2), 66, 74 (×2), 103 (×2), 114 (×2), 115, 161, 174; ζ = 9/8*: 15 (×2), 24, 45 (×2), 64, 82 (×2), 104 (×2), 112 (×2), 116, 166, 174; ζ = 3/2: 16 (×2), 26, 45 (×2), 63, 86 (×2), 104 (×2), 111 (×2), 117, 168, 174."], "on_the_method": {"caveats": ["The band gap in r²SCAN+rVV10 is too small for Born charges, so the LO–TO splitting is left out near Γ, and the top of each band of modes may be too low."]}}, "run_times": {"this_calculation": ["r²SCAN+rVV10 single point (5 atoms, 784 k-points): 26 s on 4 vCPUs (Intel Xeon).", "r²SCAN+rVV10 single point, 25 runs: from 40 s (5 atoms, 784 k-points) to 5.9 min (10 atoms, 972 k-points) on 16 vCPUs, summing to 67 min.", "phonopy, phonon spectrum and thermal properties from given force constants (5 atoms): 2 s on 4 vCPUs (AMD EPYC).", "phonopy, phonon dispersion from given force constants (5 atoms): 2 s on 4 vCPUs (AMD EPYC).", "Together these used 18 vCPU-hours."]}}